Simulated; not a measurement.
{"material": "amorphous Al₀.₆Si₀.₄O₀.₆₈N₀.₆₈ on Si", "family": "amorphous insulators on silicon, germanium and other cubic channels", "design": {"channel": "Si", "host": "Al", "guest": "Si", "share": 0.4, "nitrogen": 0.5}, "what": "one periodic stack of amorphous Al₀.₆Si₀.₄O₀.₆₈N₀.₆₈ and Si(001), with two interfaces", "formula": "Al37N49O48Si113", "method": "A stack is periodic, with two abrupt interfaces on Si(001), and has no native oxide, interlayer, hydrogen or fixed charge. The insulator has just enough extra anions to take the electrons of the faces' cut bonds. The insulator was melted and quenched between the faces by the learned potential PET-MAD, with every mass set to 25 u, under restraints that keep the channel whole, its back bonds free of anions, the anions apart and the film unpolarised. Then r²SCAN relaxed it for up to about eight steps at one k-point, with the channel's inner planes held, and lined up the two sides by the potentials at their atoms. The insulator's edges are medians over 6 cells of the glass alone, which PET-MAD quenched and r²SCAN relaxed. They are from PBE0 with 1/ε∞ of exact exchange, in one snapshot of PET-MAD's zero-point and 300 K vibrations. The channel's edges are HSE06's at r²SCAN's lattice, with the valence edge raised as spin–orbit coupling raises r²SCAN's. The code is our DFT code, but for the channel's lattice and spin–orbit shift and the glass's ε∞, which are VASP's.", "check_against_measurements": {"summary": "This method failed its check, against internal photoemission from one group on 12 channels and photoemission from seven groups on silicon. Between channels, a change in the insulator's conduction edge over the channel's valence edge was 0.68 eV off (root mean square), where 0.5 was allowed and predicting no change gives 0.70. A change of insulator was 0.69 eV off for electrons, against 0.64, and 0.87 for holes, against 0.92. Without silica, both were about twice as far off as predicting no change. Against internal photoemission, the conduction edges of insulators other than silica lay 0.5 eV too low on silicon, on average, and 0.5 eV too high on germanium. Barriers for holes were 0.7 eV too high on average, and Al₂O₃'s and HfO₂'s on silicon 0.9 to 2.3 eV too high. Nine of the alloy channels weren't compared, SiGe among them. The channel's gap, which the barrier for electrons subtracts, is unchecked, as are the density, the permittivity and the bonds.", "properties": {}}, "caveats": ["The potential feels no long-range field, and it sets where the ions near the interface end up, and so the interface's dipole. Melting eight pairs again in r²SCAN moved their mean barriers by up to 0.7 eV, and the standard errors leave that out.", "A stack has a gap if r²SCAN gives it over 0.3 eV at its one k-point. The others are averaged in, and the mean is unsound if they are the majority.", "By our own rule, a cell is partly crystallised if its cations' strongest Bragg peak is over half a perfect crystal's. Glassy ones have 0.15 to 0.4 of it, and some lie between.", "The hybrid's gaps of these glasses can miss those of real films by about 2 eV either way. Silica's is 9.9 eV against a measured 8.9 (Afanas'ev and Stesmans, 2000)."], "why_null": "On silicon, melts by this potential put the conduction edges of Al₂O₃, AlN and ZrO₂ 0.9 to 1.7 eV below those from internal photoemission, so such melts' barriers are left null where the cations are mostly Al or mostly Zr.", "against_photoemission": "This very pair wasn't compared. In the check's Al₂O₃ on Si, the insulator's conduction edge over the channel's valence edge is 1.37 eV below the median of 4 series of measurements (whose values span 0.6 eV), and the barrier for holes is 1.87 eV above the median of 6 series of measurements (whose values span 1.0 eV). In the check's AlN on Si, the insulator's conduction edge over the channel's valence edge is 1.70 eV below one group's measured value, and the barrier for holes is 0.53 eV below what follows from that group's gap of the insulator. Nitrogen moves the valence edge, and this design may miss by another amount.", "this_stack": {"electron_barrier_ev": null, "hole_barrier_ev": null, "r2scan_gap_at_one_k_point_ev": 0.384}, "mean_of_all_stacks": {"electron_barrier_ev": null, "hole_barrier_ev": null, "percent_with_a_gap": 60.0}, "partly_crystallised": false, "strongest_bragg_peak_of_the_cations": 0.28, "mean_atom_of_the_channel_faces": {"bonds_to_insulator_anions": 1.812, "bonds_to_insulator_cations": 0.25, "bonds_along_the_face": 0.125, "share_with_under_four_bonds": 0.062}, "largest_force_left_ev_angstrom": 0.063, "quench_ps": 14.1, "structure_from_learned_potential": {"lattice_angstrom": [[10.88, 0.0, 0.0], [0.0, 10.88, 0.0], [0.0, 0.0, 32.702]], "sites_fractional": [["Si", 0.974, 0.9786, 0.4167], ["Si", 0.2638, 0.2727, 0.4177], ["Si", 0.9702, 0.4683, 0.4217], ["Si", 0.2679, 0.7991, 0.4213], ["Si", 0.44, 0.9482, 0.4138], ["Si", 0.7616, 0.2751, 0.4179], ["Si", 0.4795, 0.4801, 0.4161], ["Si", 0.763, 0.7868, 0.4131], ["Si", 0.1145, 0.3723, 0.3753], ["Si", 0.3676, 0.1228, 0.3761], ["Si", 0.1261, 0.881, 0.3748], ["Si", 0.3636, 0.6313, 0.3796], ["Si", 0.62, 0.3742, 0.3733], ["Si", 0.8724, 0.1322, 0.3769], ["Si", 0.6053, 0.8725, 0.3727], ["Si", 0.8706, 0.6199, 0.3787], ["Si", 0.9984, 0.2469, 0.3327], ["Si", 0.2488, 0.0022, 0.3323], ["Si", 0.9991, 0.7463, 0.335], ["Si", 0.244, 0.5017, 0.3352], ["Si", 0.4978, 0.2442, 0.3333], ["Si", 0.7451, 0.0023, 0.3345], ["Si", 0.491, 0.7408, 0.3326], ["Si", 0.7485, 0.5004, 0.3338], ["Si", 0.125, 0.125, 0.2911], ["Si", 0.375, 0.375, 0.2911], ["Si", 0.125, 0.625, 0.2911], ["Si", 0.375, 0.875, 0.2911], ["Si", 0.625, 0.125, 0.2911], ["Si", 0.875, 0.375, 0.2911], ["Si", 0.625, 0.625, 0.2911], ["Si", 0.875, 0.875, 0.2911], ["Si", 0.0, 0.0, 0.2495], ["Si", 0.25, 0.25, 0.2495], ["Si", 0.0, 0.5, 0.2495], ["Si", 0.25, 0.75, 0.2495], ["Si", 0.5, 0.0, 0.2495], ["Si", 0.75, 0.25, 0.2495], ["Si", 0.5, 0.5, 0.2495], ["Si", 0.75, 0.75, 0.2495], ["Si", 0.125, 0.375, 0.2079], ["Si", 0.375, 0.125, 0.2079], ["Si", 0.125, 0.875, 0.2079], ["Si", 0.375, 0.625, 0.2079], ["Si", 0.625, 0.375, 0.2079], ["Si", 0.875, 0.125, 0.2079], ["Si", 0.625, 0.875, 0.2079], ["Si", 0.875, 0.625, 0.2079], ["Si", 0.0, 0.25, 0.1663], ["Si", 0.25, 0.0, 0.1663], ["Si", 0.0, 0.75, 0.1663], ["Si", 0.25, 0.5, 0.1663], ["Si", 0.5, 0.25, 0.1663], ["Si", 0.75, 0.0, 0.1663], ["Si", 0.5, 0.75, 0.1663], ["Si", 0.75, 0.5, 0.1663], ["Si", 0.125, 0.125, 0.1248], ["Si", 0.375, 0.375, 0.1248], ["Si", 0.125, 0.625, 0.1248], ["Si", 0.375, 0.875, 0.1248], ["Si", 0.625, 0.125, 0.1248], ["Si", 0.875, 0.375, 0.1248], ["Si", 0.625, 0.625, 0.1248], ["Si", 0.875, 0.875, 0.1248], ["Si", 0.0011, 0.0058, 0.0815], ["Si", 0.2445, 0.2537, 0.0807], ["Si", 0.0048, 0.4957, 0.0854], ["Si", 0.2588, 0.751, 0.0799], ["Si", 0.5071, 0.9907, 0.0819], ["Si", 0.7522, 0.2442, 0.0836], ["Si", 0.4957, 0.5029, 0.0817], ["Si", 0.751, 0.7478, 0.0837], ["Si", 0.1137, 0.3817, 0.0371], ["Si", 0.3834, 0.1247, 0.0437], ["Si", 0.1348, 0.8855, 0.0399], ["Si", 0.3789, 0.6235, 0.0331], ["Si", 0.63, 0.3748, 0.0453], ["Si", 0.8723, 0.1261, 0.0376], ["Si", 0.6299, 0.8603, 0.0373], ["Si", 0.8851, 0.6232, 0.0465], ["Si", 0.9612, 0.2823, 0.994], ["Si", 0.2669, 0.0122, 0.9976], ["Si", 0.0034, 0.7532, 0.0048], ["Si", 0.2007, 0.5451, 0.9961], ["Si", 0.5, 0.2581, 0.0041], ["Si", 0.7863, 0.957, 0.9983], ["Si", 0.5513, 0.7009, 0.9907], ["Si", 0.7641, 0.4929, 0.0058], ["O", 0.5479, 0.5253, 0.4564], ["O", 0.8449, 0.7725, 0.7634], ["N", 0.8295, 0.1667, 0.6622], ["Si", 0.3135, 0.5194, 0.5481], ["Si", 0.2843, 0.0856, 0.6375], ["Al", 0.1937, 0.3191, 0.594], ["N", 0.3405, 0.3836, 0.5183], ["N", 0.7301, 0.2202, 0.8157], ["O", 0.0305, 0.3265, 0.5919], ["N", 0.9447, 0.0898, 0.5744], ["N", 0.5066, 0.964, 0.4608], ["O", 0.7077, 0.6196, 0.5333], ["Si", 0.5543, 0.9962, 0.7455], ["Si", 0.7959, 0.219, 0.8631], ["O", 0.0338, 0.207, 0.9583], ["Si", 0.0146, 0.0161, 0.865], ["Al", 0.4259, 0.3436, 0.7276], ["N", 0.9843, 0.5498, 0.9045], ["O", 0.0669, 0.5225, 0.4546], ["N", 0.4754, 0.3974, 0.6769], ["N", 0.748, 0.825, 0.4638], ["Si", 0.8629, 0.8056, 0.657], ["Si", 0.9426, 0.2092, 0.691], ["N", 0.0231, 0.9511, 0.9126], ["Al", 0.2852, 0.0472, 0.5604], ["Si", 0.0146, 0.205, 0.5494], ["N", 0.2121, 0.2117, 0.4603], ["N", 0.8539, 0.3918, 0.9747], ["N", 0.4015, 0.1427, 0.523], ["Si", 0.8121, 0.9128, 0.7472], ["N", 0.5344, 0.7434, 0.9373], ["N", 0.7773, 0.7775, 0.8998], ["O", 0.8325, 0.8391, 0.5486], ["O", 0.5328, 0.7385, 0.4953], ["O", 0.4519, 0.5922, 0.5457], ["Al", 0.8906, 0.856, 0.4949], ["Al", 0.6493, 0.3936, 0.5815], ["N", 0.0573, 0.1162, 0.6995], ["N", 0.2569, 0.7106, 0.8912], ["O", 0.5619, 0.7865, 0.5871], ["O", 0.1145, 0.1375, 0.8794], ["O", 0.5146, 0.8665, 0.7279], ["Al", 0.7759, 0.3276, 0.4927], ["Al", 0.6856, 0.6513, 0.9272], ["Al", 0.4209, 0.6506, 0.8974], ["N", 0.3245, 0.9916, 0.8526], ["O", 0.901, 0.3349, 0.8779], ["Al", 0.5265, 0.3367, 0.8804], ["Al", 0.1386, 0.6219, 0.9224], ["O", 0.2143, 0.0202, 0.7694], ["O", 0.2309, 0.4924, 0.9473], ["Si", 0.2329, 0.3194, 0.7743], ["O", 0.4516, 0.4795, 0.9063], ["Si", 0.0217, 0.5064, 0.7787], ["O", 0.9241, 0.689, 0.6778], ["N", 0.6916, 0.9775, 0.7712], ["O", 0.4474, 0.0488, 0.777], ["N", 0.8889, 0.5543, 0.7484], ["N", 0.3251, 0.4422, 0.7631], ["Al", 0.4676, 0.7616, 0.5443], ["Al", 0.541, 0.1237, 0.6013], ["N", 0.8942, 0.8479, 0.9828], ["O", 0.0877, 0.3669, 0.7779], ["Al", 0.713, 0.0477, 0.6716], ["N", 0.2176, 0.6408, 0.5309], ["Si", 0.7688, 0.6434, 0.7713], ["N", 0.7379, 0.9941, 0.9465], ["O", 0.9169, 0.0041, 0.7708], ["O", 0.3644, 0.6759, 0.7364], ["Al", 0.3949, 0.3574, 0.6287], ["Al", 0.8205, 0.1545, 0.6069], ["N", 0.6838, 0.0417, 0.6113], ["Al", 0.5171, 0.7117, 0.7227], ["O", 0.5375, 0.0181, 0.9094], ["N", 0.9184, 0.3092, 0.5259], ["Si", 0.323, 0.0655, 0.805], ["O", 0.5306, 0.2815, 0.7616], ["N", 0.5604, 0.6512, 0.6734], ["N", 0.8195, 0.9188, 0.6936], ["N", 0.3747, 0.2478, 0.8959], ["N", 0.6017, 0.9514, 0.5292], ["N", 0.1964, 0.781, 0.4679], ["O", 0.708, 0.2145, 0.4601], ["O", 0.7336, 0.3939, 0.763], ["Si", 0.6358, 0.3237, 0.7928], ["N", 0.1737, 0.1932, 0.5456], ["Al", 0.2292, 0.2468, 0.8628], ["Al", 0.3767, 0.0694, 0.9015], ["Al", 0.6194, 0.6863, 0.6242], ["O", 0.2782, 0.2449, 0.731], ["O", 0.5893, 0.077, 0.7038], ["Al", 0.7937, 0.0705, 0.8039], ["O", 0.748, 0.6238, 0.8213], ["N", 0.0775, 0.9083, 0.8328], ["N", 0.9767, 0.5371, 0.8269], ["N", 0.2906, 0.4555, 0.5952], ["N", 0.0622, 0.8543, 0.7274], ["Al", 0.2161, 0.8579, 0.8639], ["Si", 0.5896, 0.4997, 0.6684], ["O", 0.9693, 0.9676, 0.4663], ["O", 0.1085, 0.8773, 0.5448], ["N", 0.7327, 0.5293, 0.8918], ["N", 0.1203, 0.6026, 0.7531], ["Al", 0.879, 0.8872, 0.9283], ["N", 0.2677, 0.0418, 0.9476], ["Si", 0.019, 0.446, 0.8656], ["N", 0.5212, 0.2855, 0.5922], ["O", 0.8779, 0.8742, 0.3988], ["Al", 0.1057, 0.0849, 0.9327], ["O", 0.5343, 0.6561, 0.8584], ["O", 0.9779, 0.8936, 0.6362], ["Si", 0.2212, 0.8025, 0.5202], ["O", 0.6355, 0.6412, 0.7528], ["O", 0.76, 0.7774, 0.6227], ["Si", 0.2709, 0.5784, 0.7515], ["N", 0.3494, 0.896, 0.5335], ["O", 0.2914, 0.0225, 0.6812], ["Si", 0.2688, 0.2478, 0.5053], ["Al", 0.0734, 0.9316, 0.7771], ["Al", 0.1041, 0.6407, 0.4862], ["O", 0.795, 0.3253, 0.5947], ["N", 0.1051, 0.6618, 0.9773], ["Al", 0.0028, 0.699, 0.7256], ["Al", 0.0397, 0.9545, 0.5875], ["Al", 0.2157, 0.0979, 0.7202], ["O", 0.1524, 0.3863, 0.8685], ["N", 0.85, 0.3876, 0.4415], ["Al", 0.8529, 0.6659, 0.5422], ["N", 0.6761, 0.2338, 0.8991], ["Si", 0.8129, 0.4333, 0.7244], ["O", 0.9268, 0.3403, 0.7123], ["N", 0.5824, 0.4134, 0.8327], ["O", 0.5771, 0.1701, 0.9725], ["Si", 0.6125, 0.8634, 0.4841], ["N", 0.6344, 0.386, 0.5241], ["N", 0.6711, 0.5961, 0.9798], ["Al", 0.0072, 0.9581, 0.6894], ["O", 0.7258, 0.456, 0.6858], ["N", 0.8741, 0.0812, 0.855], ["O", 0.3748, 0.375, 0.4234], ["Al", 0.8635, 0.6332, 0.8668], ["O", 0.4017, 0.3444, 0.9813], ["Al", 0.5829, 0.5579, 0.5075], ["Al", 0.6906, 0.8969, 0.5755], ["Al", 0.6306, 0.8768, 0.917], ["Si", 0.6424, 0.1169, 0.932], ["Si", 0.4635, 0.0042, 0.5091], ["Al", 0.4844, 0.3004, 0.5339], ["Si", 0.635, 0.5501, 0.8492], ["Al", 0.8505, 0.4365, 0.9205], ["O", 0.1859, 0.0128, 0.6057], ["O", 0.4014, 0.0463, 0.6055], ["O", 0.6278, 0.5174, 0.6163], ["N", 0.2718, 0.237, 0.6345], ["O", 0.9575, 0.7042, 0.5014], ["N", 0.2738, 0.2171, 0.8108], ["Al", 0.3485, 0.3828, 0.9335], ["O", 0.9133, 0.5413, 0.5707], ["Si", 0.912, 0.3959, 0.5698]]}, "structure_after_r2scan": {"lattice_angstrom": [[10.88, 0.0, 0.0], [0.0, 10.88, 0.0], [0.0, 0.0, 32.702]], "sites_fractional": [["Si", 0.9769, 0.9786, 0.417], ["Si", 0.2682, 0.2724, 0.4184], ["Si", 0.9752, 0.4694, 0.4224], ["Si", 0.2718, 0.8004, 0.4217], ["Si", 0.4427, 0.9478, 0.414], ["Si", 0.7657, 0.2757, 0.4186], ["Si", 0.483, 0.4809, 0.4165], ["Si", 0.7664, 0.7876, 0.4132], ["Si", 0.1177, 0.3723, 0.3754], ["Si", 0.3721, 0.1222, 0.3759], ["Si", 0.1295, 0.8799, 0.3746], ["Si", 0.3656, 0.6329, 0.3797], ["Si", 0.624, 0.3742, 0.3737], ["Si", 0.8736, 0.133, 0.3768], ["Si", 0.6074, 0.8741, 0.3721], ["Si", 0.8741, 0.6199, 0.3782], ["Si", 0.9997, 0.248, 0.3329], ["Si", 0.2499, 0.003, 0.3323], ["Si", 0.0008, 0.7473, 0.3353], ["Si", 0.2465, 0.5022, 0.3357], ["Si", 0.4996, 0.2463, 0.3338], ["Si", 0.7468, 0.0031, 0.3347], ["Si", 0.4923, 0.7416, 0.3325], ["Si", 0.7503, 0.501, 0.3338], ["Si", 0.125, 0.125, 0.2911], ["Si", 0.375, 0.375, 0.2911], ["Si", 0.125, 0.625, 0.2911], ["Si", 0.375, 0.875, 0.2911], ["Si", 0.625, 0.125, 0.2911], ["Si", 0.875, 0.375, 0.2911], ["Si", 0.625, 0.625, 0.2911], ["Si", 0.875, 0.875, 0.2911], ["Si", 0.0, 0.0, 0.2495], ["Si", 0.25, 0.25, 0.2495], ["Si", 0.0, 0.5, 0.2495], ["Si", 0.25, 0.75, 0.2495], ["Si", 0.5, 0.0, 0.2495], ["Si", 0.75, 0.25, 0.2495], ["Si", 0.5, 0.5, 0.2495], ["Si", 0.75, 0.75, 0.2495], ["Si", 0.125, 0.375, 0.2079], ["Si", 0.375, 0.125, 0.2079], ["Si", 0.125, 0.875, 0.2079], ["Si", 0.375, 0.625, 0.2079], ["Si", 0.625, 0.375, 0.2079], ["Si", 0.875, 0.125, 0.2079], ["Si", 0.625, 0.875, 0.2079], ["Si", 0.875, 0.625, 0.2079], ["Si", 0.0, 0.25, 0.1663], ["Si", 0.25, 0.0, 0.1663], ["Si", 0.0, 0.75, 0.1663], ["Si", 0.25, 0.5, 0.1663], ["Si", 0.5, 0.25, 0.1663], ["Si", 0.75, 0.0, 0.1663], ["Si", 0.5, 0.75, 0.1663], ["Si", 0.75, 0.5, 0.1663], ["Si", 0.125, 0.125, 0.1248], ["Si", 0.375, 0.375, 0.1248], ["Si", 0.125, 0.625, 0.1248], ["Si", 0.375, 0.875, 0.1248], ["Si", 0.625, 0.125, 0.1248], ["Si", 0.875, 0.375, 0.1248], ["Si", 0.625, 0.625, 0.1248], ["Si", 0.875, 0.875, 0.1248], ["Si", 0.0008, 0.0073, 0.0817], ["Si", 0.2442, 0.2536, 0.081], ["Si", 0.0044, 0.4962, 0.0855], ["Si", 0.2594, 0.7518, 0.0801], ["Si", 0.5072, 0.9903, 0.0823], ["Si", 0.7518, 0.2442, 0.0839], ["Si", 0.4958, 0.5024, 0.082], ["Si", 0.7507, 0.7479, 0.0838], ["Si", 0.1144, 0.3818, 0.0372], ["Si", 0.3848, 0.1259, 0.0444], ["Si", 0.134, 0.8866, 0.0405], ["Si", 0.3783, 0.6227, 0.0333], ["Si", 0.6305, 0.3756, 0.0456], ["Si", 0.8712, 0.1269, 0.0375], ["Si", 0.6289, 0.8614, 0.0372], ["Si", 0.8848, 0.6237, 0.0467], ["Si", 0.9618, 0.2832, 0.995], ["Si", 0.2682, 0.0132, 0.9984], ["Si", 0.0039, 0.7541, 0.0058], ["Si", 0.2006, 0.5452, 0.9968], ["Si", 0.5011, 0.2585, 0.0049], ["Si", 0.7864, 0.9574, 0.9992], ["Si", 0.5516, 0.7008, 0.9916], ["Si", 0.7645, 0.4935, 0.0065], ["O", 0.5515, 0.524, 0.4571], ["O", 0.8438, 0.7781, 0.7665], ["N", 0.8366, 0.1658, 0.6628], ["Si", 0.3198, 0.5192, 0.5486], ["Si", 0.2914, 0.0865, 0.6383], ["Al", 0.201, 0.3188, 0.5945], ["N", 0.3476, 0.383, 0.5191], ["N", 0.7362, 0.2259, 0.8156], ["O", 0.0378, 0.3279, 0.5926], ["N", 0.9522, 0.0907, 0.5753], ["N", 0.5092, 0.9622, 0.4612], ["O", 0.7143, 0.6182, 0.5341], ["Si", 0.5584, 0.0013, 0.7449], ["Si", 0.799, 0.2212, 0.8633], ["O", 0.0356, 0.2082, 0.9593], ["Si", 0.0165, 0.017, 0.8656], ["Al", 0.4321, 0.345, 0.7278], ["N", 0.986, 0.5519, 0.9053], ["O", 0.0718, 0.5234, 0.4552], ["N", 0.4814, 0.4, 0.6774], ["N", 0.7526, 0.8242, 0.4639], ["Si", 0.8697, 0.806, 0.6574], ["Si", 0.9469, 0.21, 0.6926], ["N", 0.0204, 0.9545, 0.9134], ["Al", 0.2915, 0.0467, 0.5613], ["Si", 0.0214, 0.2058, 0.5501], ["N", 0.2184, 0.2127, 0.4614], ["N", 0.855, 0.3927, 0.9753], ["N", 0.4075, 0.1424, 0.5237], ["Si", 0.8158, 0.9155, 0.7478], ["N", 0.5349, 0.7442, 0.9379], ["N", 0.7779, 0.7779, 0.9008], ["O", 0.8365, 0.8396, 0.5486], ["O", 0.5396, 0.7375, 0.4959], ["O", 0.4585, 0.5915, 0.5464], ["Al", 0.8947, 0.8554, 0.4951], ["Al", 0.6568, 0.3943, 0.5821], ["N", 0.0625, 0.1177, 0.701], ["N", 0.2595, 0.7127, 0.8916], ["O", 0.5685, 0.7877, 0.5875], ["O", 0.1174, 0.138, 0.8801], ["O", 0.5212, 0.8695, 0.7283], ["Al", 0.782, 0.3283, 0.4933], ["Al", 0.6852, 0.6519, 0.9279], ["Al", 0.4231, 0.6525, 0.8981], ["N", 0.3288, 0.994, 0.8526], ["O", 0.9034, 0.3373, 0.8786], ["Al", 0.5274, 0.3372, 0.8811], ["Al", 0.1409, 0.6249, 0.9232], ["O", 0.2174, 0.0233, 0.7702], ["O", 0.2322, 0.494, 0.9479], ["Si", 0.239, 0.3218, 0.7747], ["O", 0.454, 0.4809, 0.9072], ["Si", 0.0274, 0.5095, 0.7795], ["O", 0.9322, 0.6898, 0.6779], ["N", 0.6965, 0.9874, 0.7701], ["O", 0.4502, 0.0526, 0.7763], ["N", 0.8951, 0.56, 0.749], ["N", 0.3316, 0.444, 0.7634], ["Al", 0.4738, 0.7605, 0.5449], ["Al", 0.5476, 0.125, 0.6025], ["N", 0.8935, 0.8484, 0.984], ["O", 0.0943, 0.3703, 0.7784], ["Al", 0.7182, 0.0477, 0.6717], ["N", 0.2244, 0.6413, 0.5313], ["Si", 0.7721, 0.6468, 0.7725], ["N", 0.7381, 0.9947, 0.9471], ["O", 0.9216, 0.0074, 0.7712], ["O", 0.371, 0.6775, 0.7362], ["Al", 0.4016, 0.3588, 0.629], ["Al", 0.8274, 0.1548, 0.6074], ["N", 0.6905, 0.042, 0.6117], ["Al", 0.5235, 0.7151, 0.7224], ["O", 0.5377, 0.0189, 0.9105], ["N", 0.9245, 0.3099, 0.5267], ["Si", 0.3273, 0.0684, 0.8053], ["O", 0.5381, 0.2844, 0.7617], ["N", 0.5675, 0.6535, 0.6734], ["N", 0.8241, 0.9182, 0.694], ["N", 0.3763, 0.2496, 0.8965], ["N", 0.6074, 0.9522, 0.5291], ["N", 0.2022, 0.7824, 0.4687], ["O", 0.7134, 0.2151, 0.4609], ["O", 0.7355, 0.4081, 0.7657], ["Si", 0.6399, 0.3289, 0.7938], ["N", 0.1807, 0.1939, 0.5469], ["Al", 0.2308, 0.2486, 0.8634], ["Al", 0.3778, 0.0718, 0.9021], ["Al", 0.6273, 0.6867, 0.6241], ["O", 0.2847, 0.2466, 0.7316], ["O", 0.5918, 0.0797, 0.7025], ["Al", 0.7998, 0.0772, 0.8031], ["O", 0.7504, 0.6248, 0.8223], ["N", 0.081, 0.9093, 0.8335], ["N", 0.9805, 0.5394, 0.8273], ["N", 0.2966, 0.4561, 0.5957], ["N", 0.0648, 0.8556, 0.7288], ["Al", 0.2215, 0.859, 0.8635], ["Si", 0.596, 0.502, 0.6689], ["O", 0.9741, 0.9671, 0.4667], ["O", 0.1163, 0.8776, 0.5462], ["N", 0.7348, 0.5306, 0.8927], ["N", 0.1275, 0.6048, 0.754], ["Al", 0.8785, 0.8876, 0.9294], ["N", 0.2682, 0.0423, 0.9482], ["Si", 0.0213, 0.4491, 0.8663], ["N", 0.5277, 0.2865, 0.5927], ["O", 0.8791, 0.8767, 0.3991], ["Al", 0.1054, 0.0861, 0.9334], ["O", 0.5364, 0.6571, 0.859], ["O", 0.9843, 0.8952, 0.637], ["Si", 0.2275, 0.8034, 0.5209], ["O", 0.6395, 0.6458, 0.7534], ["O", 0.7678, 0.777, 0.6229], ["Si", 0.2778, 0.5797, 0.7512], ["N", 0.3561, 0.896, 0.5344], ["O", 0.2985, 0.0244, 0.6822], ["Si", 0.2764, 0.2466, 0.5063], ["Al", 0.0767, 0.9336, 0.7779], ["Al", 0.11, 0.642, 0.4867], ["O", 0.8023, 0.3266, 0.5957], ["N", 0.1059, 0.6619, 0.9783], ["Al", 0.0114, 0.6991, 0.7253], ["Al", 0.047, 0.9555, 0.5883], ["Al", 0.2216, 0.1, 0.7209], ["O", 0.1539, 0.3878, 0.8692], ["N", 0.8556, 0.3875, 0.4418], ["Al", 0.859, 0.6663, 0.5429], ["N", 0.6774, 0.2332, 0.8988], ["Si", 0.8165, 0.4378, 0.7263], ["O", 0.9255, 0.3374, 0.716], ["N", 0.583, 0.415, 0.8337], ["O", 0.5784, 0.1725, 0.9725], ["Si", 0.6172, 0.8631, 0.4841], ["N", 0.6411, 0.3858, 0.5249], ["N", 0.671, 0.5969, 0.9806], ["Al", 0.0117, 0.9595, 0.6903], ["O", 0.7315, 0.4586, 0.6872], ["N", 0.8781, 0.085, 0.8541], ["O", 0.3767, 0.3771, 0.4232], ["Al", 0.8639, 0.6363, 0.8684], ["O", 0.4027, 0.3447, 0.9819], ["Al", 0.5894, 0.5577, 0.508], ["Al", 0.696, 0.8985, 0.5753], ["Al", 0.6313, 0.8775, 0.918], ["Si", 0.6438, 0.1175, 0.9324], ["Si", 0.4682, 0.0035, 0.5095], ["Al", 0.4918, 0.3007, 0.5344], ["Si", 0.637, 0.5512, 0.8502], ["Al", 0.8532, 0.4389, 0.9214], ["O", 0.1929, 0.0134, 0.6068], ["O", 0.4084, 0.0469, 0.6065], ["O", 0.6348, 0.5177, 0.617], ["N", 0.2793, 0.238, 0.6352], ["O", 0.9632, 0.7049, 0.5022], ["N", 0.2782, 0.22, 0.8114], ["Al", 0.3501, 0.385, 0.9343], ["O", 0.9203, 0.5423, 0.5717], ["Si", 0.9189, 0.3969, 0.5706]]}, "definitions": "The barrier for holes is the channel's valence edge less the insulator's, and that for electrons is the insulator's conduction edge less the channel's. By our own rule, the glass's valence edge passes over one filled level for every 20 anions, which in oxides usually puts it 0.2 to 0.7 eV under the highest, and with nitrogen can put it further. Its conduction edge passes over up to as many empty levels that are spread over fewer than ten atoms.", "run_times": ["r²SCAN and HSE06 on the channel's crystal in our DFT code (8 atoms): 26 s on 16 vCPUs (Intel Xeon).", "melt, quench and vibrations of the glass with PET-MAD, 6 runs (130 atoms): 3,363 to 4,250 s each on 4 vCPUs (AMD EPYC).", "r²SCAN relaxation of the glass in our DFT code, 6 runs (130 atoms): 141 to 482 s each on 16 vCPUs (AMD EPYC, Intel Xeon).", "levels of the glass in our DFT code, once with HSE06 and twice with dielectric-dependent PBE0, 6 runs (130 atoms): 267 to 592 s each on 16 vCPUs (Intel Xeon).", "melt and quench of the insulator on the channel with PET-MAD, 10 runs (247 atoms): 721 to 1,587 s each on 16 vCPUs (AMD EPYC, Intel Xeon).", "r²SCAN relaxation of the stack in our DFT code, 10 runs (247 atoms): 88 to 281 s each on 16 vCPUs (AMD EPYC, Intel Xeon)."]}